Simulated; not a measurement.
{"material": "Ir(001) on Sr-ended SrHfO₃(010) (orthorhombic perovskite structure)", "family": "metal films on oxides and halides", "design": {"metal": "Ir(001)", "substrate": "SrHfO3(010):Sr"}, "interface": "Ir(001) on Sr-ended SrHfO₃(010) (orthorhombic perovskite structure)", "metal_structure": "fcc", "model": "A clean film on a clean face, at 0 K. It is strained to a common cell with at least six of its atoms to a layer, and never to a smaller one or a multiple of that, even where the two lattices match, so it usually meets the face at many different sites. The work of adhesion is the work to part them, or twice the metal's surface energy if that is less. The contact angle follows from it by the Young–Dupré equation.", "method": "r²SCAN+rVV10 with PAW at 450 eV, in the DFT code. The learned potential PET-MAD searched for the face's reconstruction and the film's placing, and DFT relaxed the lowest that it found, with the ceramic's lower half held and the film's outer layers rigid. There is no dipole correction. Each material's crystal and surface energy, and an insulator's band edges, were calculated once beforehand, and aren't among this design's timed runs.", "check_against_measurements": {"summary": "The work of adhesion was compared with published wetting, mostly read at second hand (Harding 1970, Ogino 1973, Li 1992, Gladkikh 2015, and others). Nearly all is of liquid drops, whose works were divided by 0.78, the median ratio of the liquids' measured tensions to the calculated surface energies. On 46 pairs, changes were 0.73 J/m² off, against 0.84 for predicting none, but changes of substrate alone were no better than predicting none, and Fe, Co and Ni on silica came out about 1 J/m² too low. So the least change is supported only for a change of metal. A single contact angle, fitted to all pairs, does better, at 0.60. Pairs that reacted in the laboratory were left out, though some are allowed here, such as Ti on MgO. The angle was not scored, and the height and the barrier are unchecked. Three pairs that were found later, on Y₂O₃ and BaTiO₃, were missed by 0.4 to 0.6 J/m², and leave those figures nearly as they are. Only 16 of the listed crystals were compared, so the rest are unchecked, as are films of Sb, Bi and compounds.", "properties": {"work of adhesion": {"bar": "missed, with an error in a change of 0.73 J/m² where at most 0.45 was allowed, and 73% of signs right where 80% were needed", "least_change_taken_as_resolved": "0.8 J/m²"}}, "failed": {"a work of adhesion's change between two substrates": "an error in a change of 0.68 J/m², against a bar of 0.45 and 0.60 for predicting no change"}}, "warnings": ["This face's ending names its highest atoms, or an ionic crystal's highest cation, which needn't make up its whole outer plane."], "work_of_adhesion_J_per_m2": 1.37, "work_to_part_J_per_m2": 1.37, "work_to_part_before_sides_relax_J_per_m2": 1.97, "work_to_part_by_PET_MAD_J_per_m2": 0.8, "given_back_as_sides_relax_J_per_m2": {"film": 0.36, "ceramic": 0.24}, "contact_angle_degrees": 128, "metal_surface_energy_J_per_m2": 3.55, "ceramic_surface_energy_mean_of_both_faces_J_per_m2": 1.52, "first_layer_above_highest_ceramic_atom_angstrom": 2.28, "first_layer_to_nearest_ceramic_atom": {"Ir–Sr": {"least_angstrom": 2.81, "mean_angstrom": 3.07, "film_atoms": 9, "film_atoms_near_the_least": 7, "near_means_within_angstrom": 0.35}, "Ir–O": {"least_angstrom": 2.14, "mean_angstrom": 2.89, "film_atoms": 9, "film_atoms_near_the_least": 4, "near_means_within_angstrom": 0.35}, "Ir–Hf": {"least_angstrom": 4.2, "mean_angstrom": 4.67, "film_atoms": 9, "film_atoms_near_the_least": 4, "near_means_within_angstrom": 0.35}}, "in_the_top_angstrom_of_a_cell_of_the_bare_face": "2 O and 2 Sr", "area_angstrom2": 66.5, "film_principal_strains": [0.0051, 0.0004], "angle_as_laid_between_film_shortest_in_plane_bond_and_face_shortest_repeat_degrees": 44.9, "k_mesh": [3, 3, 1], "electron_barrier_with_HSE06_edges_eV": 2.52, "ceramic_HSE06_gap_on_its_mesh_eV": 5.88, "barrier_range_over_the_middle_atoms_eV": 0.71, "barrier_definition": "The bulk's HSE06 conduction edge, lined up on the electrostatic potential at the slab's middle atoms, less the slab's r²SCAN+rVV10 Fermi level. The range is the span of those atoms' line-ups. That span is between single sites of a thin, relaxed slab, and isn't the mean's error. In 173 test designs the innermost atoms alone moved the mean by at most about 0.25 eV.", "bulk_HSE06_and_r2SCAN_edges_seconds_on_16_CPUs": 79, "crystals": ["SrHfO₃ is indexed in Pnma, with a = 5.781 Å, b = 8.139 Å, c = 5.754 Å, as DFT relaxed it. It started from the Materials Project's entry mp-3378, which PET-MAD relaxed first."], "structure_relaxed_by_PET_MAD": {"cell_angstrom": [[5.754, 5.781, 0.0], [-5.754, 5.781, 0.0], [0.0, 0.0, 25.379]], "elements": ["Sr", "Sr", "Sr", "Sr", "O", "O", "O", "O", "O", "O", "O", "O", "Hf", "Hf", "Hf", "Hf", "O", "O", "O", "O", "Sr", "Sr", "Sr", "Sr", "O", "O", "O", "O", "O", "O", "O", "O", "Hf", "Hf", "Hf", "Hf", "O", "O", "O", "O", "Ir", "Ir", "Ir", "Ir", "Ir", "Ir", "Ir", "Ir", "Ir", "Ir", "Ir", "Ir", "Ir", "Ir", "Ir", "Ir", "Ir", "Ir", "Ir", "Ir", "Ir", "Ir", "Ir", "Ir", "Ir", "Ir", "Ir", "Ir", "Ir", "Ir", "Ir", "Ir", "Ir", "Ir", "Ir", "Ir"], "positions_angstrom": [[-0.072, 5.831, 11.584], [0.043, 0.014, 11.542], [-2.83, 2.945, 11.625], [2.947, 2.979, 11.599], [-0.215, 2.562, 11.849], [-0.19, 8.964, 11.838], [-2.984, 5.711, 11.861], [3.318, 5.73, 11.831], [1.546, 7.324, 10.068], [1.631, 1.622, 9.885], [-4.429, 4.449, 9.814], [1.32, 4.451, 10.071], [-2.909, 5.774, 9.804], [2.883, 5.768, 9.813], [0.02, 8.684, 9.8], [0.028, 2.848, 9.815], [-1.322, 1.322, 9.456], [-1.288, 7.082, 9.662], [-1.524, 4.228, 9.663], [4.169, 4.185, 9.477], [2.909, 8.519, 7.725], [-2.844, 8.519, 7.725], [-0.032, 5.629, 7.725], [-0.032, 11.41, 7.725], [2.471, 5.868, 7.725], [-3.282, 5.868, 7.725], [0.405, 8.758, 7.725], [0.405, 2.977, 7.725], [-1.515, 4.258, 6.043], [-1.515, 10.039, 6.043], [4.392, 7.149, 6.042], [-1.362, 7.149, 6.042], [0.056, 8.648, 5.801], [0.056, 2.867, 5.801], [-2.933, 5.758, 5.801], [2.821, 5.758, 5.801], [1.328, 10.22, 5.5], [1.328, 4.439, 5.5], [1.549, 7.33, 5.503], [-4.205, 7.33, 5.503], [2.07, 11.551, 13.942], [3.852, 9.648, 14.314], [0.003, 13.636, 13.935], [0.004, 9.466, 13.93], [1.883, 7.673, 14.276], [-2.092, 11.553, 13.929], [3.848, 13.452, 14.298], [5.748, 11.548, 14.4], [1.881, 15.426, 14.278], [1.842, 13.418, 15.983], [3.79, 11.552, 16.123], [5.747, 9.574, 16.116], [-0.006, 11.544, 15.684], [1.844, 9.674, 15.991], [3.877, 7.636, 15.996], [-1.881, 9.674, 15.999], [-0.01, 7.744, 16.112], [1.971, 5.77, 16.102], [1.911, 11.55, 17.962], [3.829, 9.623, 17.962], [-0.007, 13.477, 17.962], [-0.007, 9.623, 17.962], [1.911, 7.696, 17.962], [-1.925, 11.55, 17.962], [3.829, 13.477, 17.962], [5.747, 11.55, 17.962], [1.911, 15.404, 17.962], [1.911, 13.477, 19.88], [3.829, 11.55, 19.88], [5.747, 9.623, 19.88], [-0.007, 11.55, 19.88], [1.911, 9.623, 19.88], [3.829, 7.696, 19.88], [-1.925, 9.623, 19.88], [-0.007, 7.696, 19.88], [1.911, 5.769, 19.88]]}, "structure_relaxed_by_DFT": {"cell_angstrom": [[5.754, 5.781, 0.0], [-5.754, 5.781, 0.0], [0.0, 0.0, 25.379]], "elements": ["Sr", "Sr", "Sr", "Sr", "O", "O", "O", "O", "O", "O", "O", "O", "Hf", "Hf", "Hf", "Hf", "O", "O", "O", "O", "Sr", "Sr", "Sr", "Sr", "O", "O", "O", "O", "O", "O", "O", "O", "Hf", "Hf", "Hf", "Hf", "O", "O", "O", "O", "Ir", "Ir", "Ir", "Ir", "Ir", "Ir", "Ir", "Ir", "Ir", "Ir", "Ir", "Ir", "Ir", "Ir", "Ir", "Ir", "Ir", "Ir", "Ir", "Ir", "Ir", "Ir", "Ir", "Ir", "Ir", "Ir", "Ir", "Ir", "Ir", "Ir", "Ir", "Ir", "Ir", "Ir", "Ir", "Ir"], "positions_angstrom": [[-0.101, 5.832, 11.544], [0.063, 0.012, 11.531], [-2.818, 2.926, 11.593], [2.958, 2.99, 11.576], [-0.232, 2.533, 11.833], [-0.202, 8.998, 11.822], [-3.005, 5.709, 11.85], [3.358, 5.73, 11.814], [1.528, 7.309, 10.067], [1.62, 1.612, 9.883], [-4.409, 4.432, 9.807], [1.332, 4.443, 10.079], [-2.911, 5.776, 9.787], [2.888, 5.77, 9.805], [0.022, 8.69, 9.787], [0.033, 2.849, 9.806], [-1.338, 1.342, 9.452], [-1.308, 7.104, 9.655], [-1.501, 4.252, 9.67], [4.181, 4.197, 9.462], [2.909, 8.519, 7.725], [-2.844, 8.519, 7.725], [-0.032, 5.629, 7.725], [-0.032, 11.41, 7.725], [2.471, 5.868, 7.725], [-3.282, 5.868, 7.725], [0.405, 8.758, 7.725], [0.405, 2.977, 7.725], [-1.515, 4.258, 6.043], [-1.515, 10.039, 6.043], [4.392, 7.149, 6.042], [-1.362, 7.149, 6.042], [0.056, 8.648, 5.801], [0.056, 2.867, 5.801], [-2.933, 5.758, 5.801], [2.821, 5.758, 5.801], [1.328, 10.22, 5.5], [1.328, 4.439, 5.5], [1.549, 7.33, 5.503], [-4.205, 7.33, 5.503], [2.063, 11.54, 13.938], [3.859, 9.639, 14.286], [-0.001, 13.61, 13.936], [0.002, 9.47, 13.931], [1.888, 7.662, 14.254], [-2.066, 11.537, 13.931], [3.854, 13.439, 14.272], [5.756, 11.537, 14.352], [1.884, 15.414, 14.259], [1.856, 13.412, 15.93], [3.79, 11.541, 16.057], [5.752, 9.558, 16.054], [-0.003, 11.536, 15.782], [1.856, 9.66, 15.933], [3.877, 7.632, 15.939], [-1.877, 9.66, 15.937], [-0.004, 7.741, 16.045], [1.983, 5.758, 16.038], [1.916, 11.539, 17.915], [3.834, 9.612, 17.915], [-0.002, 13.466, 17.915], [-0.002, 9.612, 17.915], [1.916, 7.685, 17.915], [-1.92, 11.539, 17.915], [3.834, 13.466, 17.915], [5.752, 11.539, 17.915], [1.916, 15.393, 17.915], [1.916, 13.466, 19.832], [3.834, 11.539, 19.832], [5.752, 9.612, 19.832], [-0.002, 11.539, 19.832], [1.916, 9.612, 19.832], [3.834, 7.685, 19.832], [-1.92, 9.612, 19.832], [-0.002, 7.685, 19.832], [1.916, 5.758, 19.832]]}, "run_times": ["search of a film's placings with PET-MAD (76 atoms): 61 s on 16 vCPUs (AMD EPYC).", "r²SCAN+rVV10 relaxation of a slab, 5 runs (36 to 76 atoms): 30 to 463 s each on 16 vCPUs (AMD EPYC).", "r²SCAN+rVV10 levels of a slab (76 atoms): 43 s on 16 vCPUs (AMD EPYC)."]}